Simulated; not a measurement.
{"formula": "TlRuF5", "space_group": "C2/c", "property": "electric field gradients and quadrupole couplings", "method": {"name": "r²SCAN", "program": "dft", "known_error": "In our tests on 74 crystals, none a known magnet or with a U, 83 quadrupole couplings lay typically 10% from the measured ones, but small ones can be far off, and in four salts with nearly degenerate d orbitals Fe's Mössbauer splittings were mostly 1.6 to 3 times too large."}, "notes": ["The gradients are for atoms at rest. Vzz is the tensor's principal value of largest size. A coupling is the size of eQVzz/h, for the isotope's tabulated quadrupole moment Q (Stone, IAEA, INDC(NDS)-0833, 2021). A site's number counts its element's sites in the structure's order.", "Spin–orbit coupling is left out, which can move the gradients at and beside Tl. In our tests it moved some heavy elements' by next to nothing, and Bi's in Bi₂Se₃ by over half.", "We haven't compared a gradient at Tl with measurement, so the known error doesn't cover it.", "The gradients are those of the magnetic state, whose order, uneven filling of the orbitals or slight distortion can give a site a gradient or an asymmetry that the structure's symmetry forbids. Where it makes a site's atoms differ, the largest is given. An NQR line leaves out the hyperfine field of that order, which would split it.", "The remaining notes are on the crystal's structure and ground state.", "The magnetic orders were compared without spin–orbit coupling, which is strong on Ru, and can change which is lowest.", "r²SCAN can choose the wrong magnetic order, or give one to a crystal that really has none."], "caution": "The crystal's structure or ground state is in some doubt; see the notes after the results.", "structure": {"cell": {"a": 7.913, "b": 7.737, "c": 7.468, "beta": 94.14}, "sites": [["Tl", "4e", 0, 0.5157, 0.25], ["Ru", "4a", 0, 0, 0], ["F", "4e", 0, -0.0895, 0.25], ["F", "8f", 0.0741, 0.2274, 0.0743], ["F", "8f", 0.2295, 0.061, 0.4936]], "relaxed_in": "r²SCAN", "starting_structure": "a calculated one from the Alexandria database"}, "values": {"sites": {"Tl": {"Vzz_1e21_V_per_m2": -4.56, "asymmetry": 0.61}, "Ru": {"Vzz_1e21_V_per_m2": -18.1, "asymmetry": 0.67, "Vzz_axis": "at 66° to its shortest bond (to F)", "isotope": "101Ru", "quadrupole_coupling_size_MHz": 201, "highest_NQR_line_MHz": 56.1}, "F1": {"Vzz_1e21_V_per_m2": 16.1, "asymmetry": 0.21}, "F2": {"Vzz_1e21_V_per_m2": 14.8, "asymmetry": 0.26}, "F3": {"Vzz_1e21_V_per_m2": 12.6, "asymmetry": 0.24}}}, "ground_state": {"method": "r²SCAN", "program": "dft", "energy_above_hull_meV_per_atom": 12, "magnetic_order": "antiferromagnetic"}, "notes_on_the_results": {"notes": ["By Löwdin's projections, Ru's d orbitals hold 5.87 electrons, and dxy + dx²−y² − (dxz + dyz)/2 − dz² is −0.39, with z along the axis of Vzz. These counts move charge from anions to cations, so they compare only between sites with like neighbours, and to about 0.03 electron. A positive imbalance makes Vzz more positive, but uneven p orbitals, which aren't counted, often outweigh it.", "The remaining notes are on the crystal's structure and ground state.", "The crystal's relaxation moved far from the starting structure.", "Against the structure on which the magnetic orders were first compared, the lowest one's relaxation strains the crystal by up to 2.1% and shifts atoms by up to 0.07 Å.", "Without a U, the gap in r²SCAN of a compound with moments on an open d shell can be several times too narrow."]}, "run_times": {"this_property": ["r²SCAN single point with electric field gradients (28 atoms, 96 k-points, spin-polarised): 50 s on 16 vCPUs (AMD EPYC).", "r²SCAN single point (28 atoms, 96 k-points, spin-polarised): 81 s on 16 vCPUs (Intel Xeon).", "Together these used 35 vCPU-minutes."]}}